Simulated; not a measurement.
{"formula": "BaAg2GeTeSe3", "space_group": "P1", "property": "electronic permittivity and Born charges", "method": {"name": "HSE06 perturbation theory, with the ions held, on the structure from r²SCAN+rVV10", "program": "dft", "known_error": "In our tests of HSE06 on 19 crystals without moments, the electronic permittivity was typically 2% from the measured one, and at worst 35% too low."}, "notes": ["The indices and the reflectance, at normal incidence, hold well below the gap and above the vibrations, and the polarisability is by Clausius and Mossotti's relation. A single permittivity is a mean over directions, and the single index and the reflectance follow from the mean electronic permittivity. The principal indices are listed lowest first, and the birefringence is their spread.", "Tensors have x along a and y in the plane of a and b, and a Born tensor is that of the atom at its site's listed position, with a row for each direction of the field. An element's sites are numbered in the structure's order.", "The structure's stability wasn't tested in HSE06.", "The values leave out spin–orbit coupling.", "The remaining notes are on the crystal's structure and ground state.", "r²SCAN+rVV10 puts Cu's and Ag's filled d levels too high, so such a compound's gap is typically 0.6 to 1.1 eV too narrow, and can close."], "caution": "Some of these results are doubtful; see the notes after them.", "values": {"electronic_permittivity": 7.12, "refractive_index": 2.67, "principal_refractive_indices": [2.534, 2.672, 2.792], "birefringence": 0.257, "reflectance_below_the_gap": 0.207, "electronic_polarisability_Å3_per_formula_unit": 35.5, "electronic_permittivity_tensor": [[6.8, -0.44, 0.3], [-0.44, 6.98, -0.14], [0.3, -0.14, 7.58]], "born_charges_e": [{"site": "Ag1", "mean": 1.24, "tensor": [[1.13, -0.36, 0.09], [-0.3, 1.26, -0.08], [-0.04, -0.08, 1.33]]}, {"site": "Ag2", "mean": 1.01, "tensor": [[0.86, -0.27, -0.1], [-0.36, 0.68, 0.15], [0.01, -0.03, 1.49]]}, {"site": "Ba", "mean": 2.83, "tensor": [[2.83, 0.13, -0.24], [0.17, 2.92, 0.11], [-0.18, 0.14, 2.74]]}, {"site": "Ge", "mean": 2.61, "tensor": [[2.56, 0.16, 0.22], [0.12, 2.61, -0.16], [0.26, -0.23, 2.67]]}, {"site": "Te", "mean": -1.63, "tensor": [[-1.22, -0.11, -0.04], [0, -1.62, 0.15], [0.11, 0.09, -2.05]]}, {"site": "Se1", "mean": -2.07, "tensor": [[-2.35, 0.25, 0.19], [0.24, -1.99, 0.05], [-0.06, 0.13, -1.88]]}, {"site": "Se2", "mean": -1.96, "tensor": [[-1.81, -0.09, 0.02], [-0.14, -1.53, 0.22], [0.12, 0.1, -2.54]]}, {"site": "Se3", "mean": -2.03, "tensor": [[-2.0, 0.3, -0.14], [0.27, -2.32, -0.43], [-0.22, -0.13, -1.76]]}]}, "structure": {"cell": {"a": 6.522, "b": 6.582, "c": 6.675, "alpha": 112.35, "beta": 114.11, "gamma": 100.65}, "sites": [["Ag", "1a", 0, 0, 0], ["Ag", "1a", 0.379, 0.3477, 0.0063], ["Ba", "1a", 0.2007, 0.6664, 0.531], ["Ge", "1a", 0.6655, 0.1412, 0.4871], ["Te", "1a", 0.0247, 0.5168, 0.9044], ["Se", "1a", 0.3093, 0.1692, 0.486], ["Se", "1a", 0.6575, 0.1313, 0.1251], ["Se", "1a", 0.7137, 0.8003, 0.5051]], "relaxed_in": "r²SCAN+rVV10", "starting_structure": "a calculated one from the Open Quantum Materials Database"}, "ground_state": {"method": "r²SCAN+rVV10", "program": "dft", "energy_above_hull_meV_per_atom": 25, "magnetic_order": "none"}, "notes_on_the_results": {"notes": ["Where the gap without exact exchange is narrow or closed, as it is here, HSE06's electronic permittivity can be far off."]}, "run_times": {"this_property": ["HSE06 single point (8 atoms, 48 k-points): 48 s on 16 vCPUs (Intel Xeon).", "HSE06 DFPT permittivity and Born charges with their ground state (8 atoms, 48 k-points, 8×8×8 k-mesh for the field's response in a reduced basis, 2×2×2 k-mesh for the exact exchange in that response): 24 min on 32 vCPUs (Intel Xeon).", "Together these used 13 vCPU-hours."]}}